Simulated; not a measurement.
{"formula": "La4Co4Ga", "space_group": "C2/m", "property": "magnetic ground state among collinear orders", "method": {"name": "r²SCAN", "program": "dft", "known_error": "On metals of V to Ni other than oxides and halides in our tests, it told rightly whether a magnet has a net moment or is an antiferromagnet in 82 of 96, made strong magnets' net moments 14% too large on average, and gave moments to 13 of 22 that have no magnetic order. Its competing phases and elements may have used any of our builds. Put on one zero, their energies agreed within 0.13 meV per atom in nine of ten, but about one magnetic run in fifty ended in another state."}, "notes": ["The moments are spins alone, and a site's is that within a sphere whose radius is about 0.4 of its atom's shortest bond.", "A label such as La1 counts that element's sites, in the structure's order.", "r²SCAN puts the magnetic metals Cr, Fe and Co too low in energy beside many of their compounds, so one that has been made can seem unstable, most of all where that element is among its competing phases.", "Plain r²SCAN's moments in the antiferromagnetic metals that we tested were about right where the measured ones are large, but 1 to 2 μB too high where those are about 2 μB or less. Plain r²SCAN also gives moments, small or large, to many metals that have no magnetic order."], "caution": "Some of these results are doubtful; see the notes after them.", "structure": {"cell": {"a": 10.799, "b": 4.332, "c": 9.019, "beta": 109.19}, "sites": [["La", "4i", 0.1187, 0, 0.3799], ["La", "4i", 0.2244, 0, 0.8351], ["Co", "4i", 0.441, 0, 0.3664], ["Co", "4i", 0.4741, 0, 0.1242], ["Ga", "2a", 0, 0, 0]], "relaxed_in": "r²SCAN", "starting_structure": "a guess, made by putting other elements into another crystal's structure, and relaxing or resizing it with learned potentials"}, "values": {"magnetic_order": "antiferromagnetic", "kind_of_order_is_decided_in_this_method": true, "net_moment_μB_per_formula_unit": 0.0, "site_moments_μB": {"La1": [0.13, -0.13], "La2": [0.13, -0.13], "Co1": [1.47, -1.47], "Co2": [1.49, -1.49]}, "list_of_orders": [{"order": "the ground state's order (spins opposed in none of the Co1–Co2 pairs at 2.35 Å, none of the Co2–Co2 pairs at 2.49 Å, none of the Co1–Co1 pairs at 4.33 Å and all of the Co2–Co2 pairs at 4.94 Å)", "energy_meV_per_magnetic_atom": -13.2}, {"order": "spins opposed in none of the Co1–Co2 pairs at 2.35 Å, none of the Co2–Co2 pairs at 2.49 Å, all of the Co1–Co1 pairs at 4.33 Å and half of the Co2–Co2 pairs at 4.94 Å", "energy_meV_per_magnetic_atom": -12.9}, {"order": "parallel spins", "energy_meV_per_magnetic_atom": 0}, {"order": "spins opposed in all of the Co1–Co2 pairs at 2.35 Å, none of the Co2–Co2 pairs at 2.49 Å, all of the Co1–Co1 pairs at 4.33 Å and half of the Co2–Co2 pairs at 4.94 Å (0.8 to 1.3 μB on Co)", "energy_meV_per_magnetic_atom": 144}]}, "ground_state": {"method": "r²SCAN", "program": "dft", "energy_above_hull_meV_per_atom": 87}, "notes_on_the_results": {"notes": ["By their coarse meshes of k-points, the list's energies can be several meV off.", "Spins are parallel out to 4.99 Å, and opposed in all of the Co2–Co2 pairs at 5.10 Å and in all of the Co1–Co2 pairs at 5.26 Å. The spins form alternating (100) layers, 5.1 Å apart.", "This is the lowest state found from 25 collinear starts. The list's distances and energies, per Co, are from rougher runs with fewer k-points, on the structure relaxed from parallel spins. With the two compared states relaxed and with the full k-points, this state lies 23 meV per Co below parallel spins. The list leaves out further states, from +19.7 up."]}}